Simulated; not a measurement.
{"formula": "ZrCoRhAl", "space_group": "F-43m", "property": "Bader charges", "method": {"name": "r²SCAN, with Bader's analysis of the density", "program": "our DFT code", "known_error": "In our tests on over 100 crystals, our DFT code's and VASP's mean charges of an element differed by 0.01 e in the median, and by about 0.3 e at most, in perchlorates, where our DFT code's match a calculation with all the electrons."}, "notes": ["A Bader charge is not an oxidation state: in a salt it's usually smaller, and in an alloy it also counts how the atoms share the space.", "Our own script averages the atoms' charges, and gives any maximum of the density on a bond between two like atoms of a non-metal or metalloid to those atoms.", "Electrons between the atoms, as in an electride, count as an atom's unless the density has a maximum there.", "The remaining notes are on the crystal's structure and ground state.", "r²SCAN can give a metal moments that are too large, or that the real one lacks, and can choose the wrong order."], "structure": {"cell": {"a": 6.207}, "sites": [["Zr", "4a", 0, 0, 0], ["Co", "4c", 0.25, 0.25, 0.25], ["Rh", "4d", 0.75, 0.75, 0.75], ["Al", "4b", 0.5, 0.5, 0.5]], "relaxed_in": "r²SCAN", "starting_structure": "a calculated one from the Open Quantum Materials Database"}, "values": {"mean_charges_e": {"Zr": 1.59, "Co": -0.84, "Rh": -2.12, "Al": 1.37}, "mean_basin_volumes_Å3": {"Zr": 12.5, "Co": 15.9, "Rh": 22.8, "Al": 8.6}}, "ground_state": {"method": "r²SCAN", "program": "our DFT code", "energy_above_hull_meV_per_atom": 0, "magnetic_order": "antiferromagnetic"}, "run_times": {"this_property": ["Our DFT code, r²SCAN single point with Bader charges (8 atoms, 720 k-points, spin-polarised): 58 s on 4 vCPUs (AMD EPYC)."]}}